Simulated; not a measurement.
{"formula": "FeBO3", "space_group": "P6_3/mmc", "property": "refractive index and optical absorption", "method": {"name": "r²SCAN+U by independent particles, moved to HSE06's gap, without excitons, local fields, phonons or spin–orbit coupling", "program": "dft", "known_error": "We have no test on magnets, and in our tests on 54 other crystals with direct gaps over 1.2 eV, it missed the refractive index measured below the gap by 3% on average."}, "notes": ["In a magnet one shift for all transitions is crude, and those within an ion's own shell, which colour many such crystals, are missing. Its magnetic order, with its orbitals, has less symmetry than the given structure, and so adds to any difference between polarisations. Domains, or warmth, would average that part out.", "The onsets share the error of HSE06's gap. In our tests on 44 magnetic insulators of 3d metals, HSE06 missed the measured gap, mostly an edge of absorption, by 0.7 eV on average, and was usually too wide.", "The remaining notes are on the crystal's structure and ground state.", "In our tests on oxides, the gap in r²SCAN with a U missed measured ones by 0.5 eV on average, and was about as often too wide as too narrow.", "r²SCAN+U can choose the wrong magnetic order, or give one to a crystal that really has none."], "caution": "Some of these results are doubtful; see the notes after them.", "structure": {"cell": {"a": 4.96, "c": 5.406}, "sites": [["Fe", "2a", 0, 0, 0], ["B", "2c", "1/3", "2/3", 0.25], ["O", "6h", 0.1737, 0.3474, 0.25]], "relaxed_in": "r²SCAN+U (U = 2.5 eV on Fe)", "starting_structure": "a calculated one from the Alexandria database"}, "values": {"refractive_index_at_long_wavelengths": 1.89, "electronic_permittivity": 3.58, "refractive_index_at_589_nm": 1.99, "refractive_index_at_589_nm_by_polarisation": {"across c": 2.0, "along c": 1.96}, "birefringence_at_long_wavelengths": 0.025, "birefringence_at_589_nm": 0.046, "abbe_number": 10, "onset_of_direct_absorption_at_1_per_μm_eV": 3.13, "onset_above_band_gap_eV": 0.18, "onset_of_direct_absorption_at_10_per_μm_eV": 3.3, "direct_absorption_at_589_nm_per_μm": 0, "efficiency_of_an_ideal_solar_cell_0.5_μm_thick_by_direct_absorption_percent": 3.3}, "measured": ["Measured on FeBO3 (calcite type, R-3c): refractive index 2.1 (single crystal, at 525 nm).", "Measured on FeBO3 (R-3c): refractive index 2.101 (single crystal, at 1150 nm, in the basal plane, spectroscopic ellipsometry).", "Measured on FeBO3 (R-3c): refractive index 2.022 (single crystal, at 1150 nm, along c, spectroscopic ellipsometry)."], "ground_state": {"method": "r²SCAN+U", "program": "dft", "energy_above_hull_meV_per_atom": 148, "magnetic_order": "antiferromagnetic"}, "notes_on_the_results": {"notes": ["Every transition is moved up by 1.10 eV, which makes the least direct gap 2.96 eV, as in HSE06. That is also its band gap, to within 0.02 eV.", "The transition across r²SCAN+U's least direct gap is forbidden or nearly so: its Kane energy 2|p|²/m is under 0.01 eV. The first transition at that point whose mean Kane energy is 1 eV or more lies 2.91 eV higher.", "Some polarisation reaches 1 per μm at 3.08 eV, and at 3.29 eV all of them do, a spread of 0.21 eV. By axis, it is first reached at 3.11 eV across c and 3.29 eV along c.", "Up to 10 eV, the mean ε₂, smoothed by 0.1 eV, has peaks of 3.5 at 3.8 eV, 2.3 at 4.5 eV, 2.6 at 5.9 eV and 2.1 at 8.9 eV.", "Sunlight (AM1.5G) offers 2.1 mA/cm² above the band gap of 2.95 eV, of which a film 500 nm thick on a mirror, with no reflection at its front, absorbs 1.4. With only the radiative loss of a perfect absorber with that gap, a film's efficiency would be 3.3%.", "The order of its spins splits polarisations that the given structure makes alike, so the spread of the onsets is unsure, and the birefringence may owe something to that order.", "The remaining notes are on the crystal's structure and ground state.", "The crystal lies 148 meV per atom above another structure of this formula, a measured one (COD 1511131) in space group R-3c.", "A non-collinear magnetic order, of which none was calculated, is likely to be lower."]}, "run_times": {"this_property": ["HSE06 single point with band energies (20 atoms, 32 k-points, bands at 2 k-points, spin-polarised): 33 s on 16 vCPUs (AMD EPYC).", "r²SCAN+U single point with independent-particle optics (20 atoms, 180 k-points, 90-point k-mesh for the optics, 148 bands, k·p interpolation between the k-points, spin-polarised): 52 s on 16 vCPUs (AMD EPYC).", "r²SCAN+U single point with independent-particle optics (20 atoms, 180 k-points, 1 k-point for the optics, 48 empty bands, spin-polarised): 22 s on 16 vCPUs (AMD EPYC).", "Together these used 29 vCPU-minutes."]}}